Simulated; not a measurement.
{"formula": "K2CoV2O7", "space_group": "P-42_1m", "property": "lattice thermal conductivity", "of": {"temperature_K": 600}, "method": {"name": "the phonons' Boltzmann equation with three-phonon, four-phonon and isotope scattering but none by spins, and wave-like tunnelling between branches, on forces from r²SCAN+U", "program": "The DFT code, phono3py 4.13 and FourPhonon 1.3, with our own scripts for the force constants", "known_error": "In our tests near 300 K, some in PBEsol, crystals that were too anharmonic for this method or had imaginary modes came out at 0.3 to 4 times the measured value."}, "notes": ["The crystal is taken as perfectly ordered, and any mixing of its elements on one kind of site, as in a solid solution, would usually lower the conductivity, and greatly if their masses differ widely.", "The forces are those of the ferromagnetic state that was calculated, at 0 K. Heat that the spins carry is left out, and so is their scattering of phonons. That scattering would lower the lattice's part, above all where the spins are disordered. In our test at 300 K, MnF₂, MnO and MnTe, and NiO and Fe₂O₃ with a U, came out at 0.7 to 1.4 times their measured conductivities, but Cr₂O₃ at 3.4 times.", "An element's sites are numbered in the order in which the structure lists them.", "Wavevectors q are in the reciprocal axes of the conventional cell.", "The remaining notes are on the crystal's structure and ground state.", "In our tests on oxides, the gap in r²SCAN with a U missed measured ones by 0.5 eV on average, and was about as often too wide as too narrow.", "r²SCAN+U can choose the wrong magnetic order, or give one to a crystal that really has none."], "caution": "Some of these results are doubtful; see the notes after them.", "structure": {"cell": {"a": 8.454, "c": 5.577}, "sites": [["K", "4e", 0.1606, 0.6606, 0.4907], ["Co", "2a", 0, 0, 0], ["V", "4e", 0.3576, 0.8576, 0.0513], ["O", "2c", 0, 0.5, 0.8432], ["O", "4e", 0.3545, 0.8545, 0.756], ["O", "8f", 0.089, 0.1796, 0.8276]], "relaxed_in": "r²SCAN+U (U = 2.3 eV on Co and 1 eV on V)", "starting_structure": "a calculated one from the Materials Project"}, "values": {"conductivity_W_per_m_K": null}, "ground_state": {"method": "r²SCAN+U", "program": "dft", "energy_above_hull_meV_per_atom": 0, "magnetic_order": "ferromagnetic", "kind_of_order_is_decided_in_this_method": false}, "notes_on_the_results": {"notes": ["The conductivity isn't settled, since the calculation gives its phonons a mean width of 16.5% of their frequencies, counting none as over 100%, which is too wide for the method, whose limit is 8%. That width may be the method's error, since the crystal has stiff bonds, with phonons up to 986 cm⁻¹, and where such bonds swing, as in a molecular ion, this method can overstate four-phonon scattering. Without four-phonon scattering, whose calculated rates are unsure once they are so high, the mean width would be 7.4%. The fitted force constants give no imaginary phonon.", "The solution itself came to 0.77 W/(m K), as a mean over directions. That and the figures below may be far off, and count as no values. In our tests, crystals that were too anharmonic mostly came out at 0.4 to 0.9 times their measured conductivities, but CuI at 4 times. The force constants were fitted to the forces in 58 randomly displaced supercells, with Born charges found by perturbation theory with PBEsol+U, on the crystal as relaxed in that, with a U of 3.32 eV on Co and 2.4 eV on V.", "By direction, the solution came to 0.90 W/(m K) in the plane of a and b, and 0.50 along c.", "The heat capacity is 2.29 MJ/(m³ K). In displacements as large as classical thermal motion's, the cubic forces are 23% of the harmonic ones. The strongest bonds set that figure, which says little of a loosely held atom. Over all the modes, most of which carry little heat, the phonons' widths are on average 16.5% of their frequencies, and would be 7.4% without four-phonon scattering. Four-phonon collisions make 44% of the scattering of those that carry the heat.", "Half of the heat is carried by phonons below 45 cm⁻¹, and nine tenths below 471, in a spectrum that reaches 986 and whose widest gap runs from 531 to 755. Half is carried by free paths of over 2.9 nm, in modes that hold 0.57% of the heat capacity. Half is carried by phonons that are faster than 2.2 km/s, and half by those that live longer than 1.3 ps. These medians follow whichever modes still carry the heat, so more scattering can raise them.", "By frequency, in steps of 100 cm⁻¹ from zero, the shares of the heat are 68, 8, 9, 2, 3, 0, 0, 0 and 4%, with 5% above 900. By branch, counted from the lowest at each wavevector, the first 6 carry 13, 29, 13, 7, 0 and 1%, and the other 66 together 36%.", "These are the 8 modes with the largest shares of the heat on this mesh of 225 wavevectors, each with its number of equivalent wavevectors, its frequency, speed and lifetime, and their joint share: branch 2 at q = (1/5, 0, 0), ×4, 22 cm⁻¹, 2.7 km/s, 13 ps, 13.4%; branch 3 at q = (1/5, 0, 0), ×4, 39 cm⁻¹, 4.3 km/s, 2.9 ps, 7.8%; branch 4 at q = (1/5, 1/5, 0), ×4, 55 cm⁻¹, 3.9 km/s, 2.6 ps, 4.6%; branch 2 at q = (1/5, 0, 1/9), ×8, 27 cm⁻¹, 2.6 km/s, 2.9 ps, 4.3%; branch 2 at q = (1/5, 1/5, 0), ×4, 29 cm⁻¹, 2.4 km/s, 6.1 ps, 4.2%; branch 1 at q = (1/5, 0, 1/9), ×8, 23 cm⁻¹, 2.2 km/s, 3.5 ps, 3.8%; branch 3 at q = (0, 0, 1/9), ×2, 27 cm⁻¹, 3.9 km/s, 3.1 ps, 2.6%; branch 4 at q = (1/5, 1/5, 1/9), ×8, 59 cm⁻¹, 3.1 km/s, 0.93 ps, 1.8%. The modes nearest Γ also stand for the longer waves that the mesh misses, so their shares, and those of the lowest frequencies, depend on the mesh. The four-phonon rates are sampled at random, so the lifetime and share of a mode that is scattered mostly that way can be far off.", "It would be 42% higher without four-phonon scattering, the same with one isotope of each element, and the same by relaxation times. Tunnelling between modes gives 66% of it, or 0.51 W/(m K), which is left out of the shares of the heat above. Our own correction for the longest sound waves, which phono3py's mesh samples poorly, gives 6% of the conductivity. In grains of 100 nm, whose walls scatter every phonon, it is 0.75 W/(m K), or 97% as much. That includes 0.51 W/(m K) of tunnelling, which was calculated again with the walls' scattering added to the modes' widths. Of the heat in those grains, tunnelling aside, half is carried below 52 cm⁻¹ and nine tenths below 769, and the lowest three branches carry 52%. With tunnelling, the conductivity within such a grain is 0.87 W/(m K) along a, 0.87 along b and 0.49 along c. Tunnelling isn't calculated again for the mean values without four-phonon scattering and with one isotope of each element, but is held at 0.51 W/(m K).", "By the fitted force constants, the lowest optical mode at Γ is 58 cm⁻¹, with 53% of its kinetic energy on O (35% on O3 and 11% on O1), 17% on K, 16% on V and 14% on Co; and the lowest mode of the waves that double the cell, at X, is 40 cm⁻¹, with 40% of its kinetic energy on O (25% on O3), 24% on V, 21% on K and 15% on Co. Under 40 cm⁻¹ the fit can be off by tens of cm⁻¹, and can hide a weak instability. A mode can be low because its atoms are heavy, so these shares needn't show which atom is held most loosely.", "At 600 K its phonons are strongly damped. Heat then also shifts their frequencies, which is left out, and can change the value by a third or more. The widths and the four-phonon share may be too high, and the conductivity too low, since the crystal has stiff bonds, with phonons up to 986 cm⁻¹, and where such bonds swing, as in a molecular ion, this method can overstate four-phonon scattering.", "A separate calculation of its harmonic spectrum, by frozen waves, found no imaginary mode at its own wavevectors.", "The remaining notes are on the crystal's structure and ground state.", "The magnetic order is undecided, since the lowest states are too close to rank with confidence."]}, "run_times": {"this_property": ["Drawing of randomly displaced supercells: 2 s on 4 vCPUs (AMD EPYC).", "r²SCAN+U single point, 62 runs (spin-polarised): from 23 s (72 atoms, 3 k-points) to 95 s (120 atoms, 4 k-points) on 16 vCPUs (AMD EPYC), summing to 49 min.", "PBEsol+U single point, 4 runs (24 atoms, spin-polarised): from 12 s (16 k-points, light settings) to 19 s (24 k-points) on 4 vCPUs (AMD EPYC), summing to 64 s.", "PBEsol+U single point (24 atoms, 175 k-points, spin-polarised): 23 s on 16 vCPUs (AMD EPYC).", "PBEsol+U search for the lowest filling of the orbitals, 2 runs (24 atoms, 8 k-points, spin-polarised, light settings): 14 to 59 s each on 4 vCPUs (AMD EPYC).", "PBEsol+U relaxation (24 atoms, 24 k-points, spin-polarised, 6 steps): 18 s on 16 vCPUs (AMD EPYC).", "PBEsol+U single point with band energies, 2 runs (24 atoms, 175 k-points, spin-polarised): 29 s (bands at 26 k-points) and 43 s (bands at 58 k-points) on 16 vCPUs (AMD EPYC).", "PBEsol+U DFPT permittivity and Born charges with their ground state (24 atoms, 54 k-points, further k-points of its own for the field's response, spin-polarised): 72 s on 16 vCPUs (AMD EPYC).", "phono3py and FourPhonon, phonon Boltzmann transport with three-phonon scattering and randomly sampled four-phonon processes, after a fit of force constants to given forces (24 atoms, 225 three-phonon q-points): 4.9 min on 16 vCPUs (AMD EPYC).", "Together these used 15 vCPU-hours."]}}